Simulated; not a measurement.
{"formula": "Y3In5O12", "space_group": "Ia-3d", "property": "band gap", "method": {"name": "HSE06, without phonons or spin–orbit coupling, but for the values that name the coupling", "program": "dft", "known_error": "In our tests on 31 oxides and halides of Zn, Cd, Ga, In, Ge, Sn or Sb, HSE06's gap was nearly always narrower than the measured one, by 0.55 eV on average."}, "structure": {"cell": {"a": 13.002}, "sites": [["Y", "24c", 0.125, 0, 0.25], ["In", "16a", 0, 0, 0], ["In", "24d", 0.375, 0, 0.25], ["O", "96h", 0.0208, 0.064, 0.6525]], "relaxed_in": "r²SCAN", "starting_structure": "a calculated one from the Alexandria database"}, "values": {"band_gap_eV": 3.46, "gap_type": "direct", "valence_top_at": "Γ", "conduction_bottom_at": "Γ", "least_direct_gap_eV": 3.46, "band_gap_with_spin_orbit_eV": 3.46}, "ground_state": {"method": "r²SCAN", "program": "dft", "energy_above_hull_meV_per_atom": 105, "band_gap_eV": 2.5, "magnetic_order": "none"}, "notes_on_the_results": {"notes": ["Spin–orbit coupling doesn't change the gap in r²SCAN on this structure, and so is taken not to change HSE06's."]}, "run_times": {"this_property": ["HSE06 single point (80 atoms, 2×2×2 k-mesh): 43 s on 32 vCPUs (Intel Xeon).", "r²SCAN+SOC single point with band energies (80 atoms, 2×2×2 k-mesh, with a search for the band edges over many further k-points): 93 s on 16 vCPUs (Intel Xeon).", "Together these used 48 vCPU-minutes.", "Of these, the runs added for a study of the band edges with spin–orbit coupling (methods run: r²SCAN+SOC) used 25 vCPU-minutes.", "A calculation may also rest on runs that weren't added for it."]}}